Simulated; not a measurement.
{"material": "amorphous SiO₂/largely crystalline HfO₂ with an oxide layer of Nb", "family": "dipole layers between amorphous silica and largely crystalline hafnia", "design": {"dopant": "Nb", "codopant": null, "share": 50}, "added_cations_1e14_per_cm2": {"Nb": 7.26}, "method": "Learned potentials made this structure. NEP89 quenched the two films, and PET-MAD relaxed them, and then, with every mass set to 25 u, melted the middle of the stack at 5000 K, held it at 3200 K for 4.5 ps, cooled it to 1400 K in 9 ps and then to 100 K, and relaxed it. r²SCAN at 500 eV (PAW, Γ point, dipole correction) then relaxed it for up to 12 steps, towards 0.12 eV/Å. Atoms tagged 0 stayed where the potentials put them, and those tagged 2 moved as one body. The undoped stacks' and crystalline oxides' values were calculated beforehand in the DFT code, with the same PAW files. A threshold shift is the vacuum step of a blank, which is the same stack with a layer of HfO₂, less this stack's.", "check_against_measurements": "This method missed its check: for six elements, differences between mean shifts were 0.32 V off, where 0.25 was allowed and predicting no change gives 0.44. That supports a large change's direction, and not its size. The other quantities are unchecked. No measured shift was compared for Nb.", "limits": "There is no silicon channel, gate metal or fixed charge, and the layer was put at the interface by hand. The potentials have no explicit long-range electrostatics. PET-MAD's energies favour large dipoles more than r²SCAN's do, so it probably exaggerates differences between layers. The slab's free faces can set its gap. The melt's height is fixed by an assumed volume for each oxide, which the added thickness mostly repeats.", "note": "This is one small glass. Its step scatters from glass to glass by 0.6 to 1.2 V, depending on the layer, so only the mean of many is a prediction. A state's shares are as the DFT code divides it among the atoms, and another division would give other shares.", "zero_of_the_shifts": "The blank only adds HfO₂ to HfO₂, which should shift nothing, yet its vacuum step lies 0.26 ± 0.05 V from that of the stack with no layer, for an unknown cause. So the zero of these shifts is unsure by about that much, and those from the blank were mostly more negative than the measured ones. This layer's mean shift is negative from the blank and positive from the stack with no layer, so the calculation doesn't show which way it moves a threshold.", "threshold_shift_of_all_cells_V": {"mean": -0.194, "standard_error": 0.054, "cells": 128, "mean_from_the_stack_with_no_layer": 0.071}, "r2SCAN": {"vacuum_step_hafnia_less_silica_eV": -0.329, "slab_gap_eV": 2.459, "highest_filled_state_shares": {"Si": 0.0, "O": 0.96, "Hf": 0.04, "Nb": 0.0}, "lowest_empty_state_shares": {"Si": 0.01, "O": 0.31, "Hf": 0.01, "Nb": 0.68}, "threshold_shift_V": -1.537, "largest_force_left_eV_per_angstrom": 0.104, "dopants": {"Nb": {"effective_coordination_number": 4.72, "oxygen_bond_angstrom": 1.923, "share_of_its_oxygens_on_Si": 0.38, "share_of_its_oxygens_on_Hf": 0.47}}, "Si_O_Si_bridges": 38, "oxygens_on_one_Si": 20, "O_O_bonds": 0}, "structure_from_the_learned_potentials": {"cell_angstrom": [10.5, 10.5, 30.0], "elements": "Si O O O O Si O Si O O O O O O O O Si O O O O Si Si O Si Si Si Si O O O O O O O O O Si O O O Si Si O O O Si O Si Si Si Si O O Si O O O O O O O Si Si O O Si Si O Si O O O O O O O Hf O O O O O O Hf Hf Hf Hf Hf Hf Hf O O Hf Hf Hf Hf Hf Hf Hf Hf Hf Hf O O O O O Hf O O O Hf O O Hf O O O O O O O O O O O O O Hf O O Hf O O O O O Hf O O O O O Nb O O O O O O O O Nb O Nb Nb O O O Nb Nb O O O O Nb O O O O Nb", "tags": "0000011001100101111111111000100010000001101111100111010010010100111111102211121211121211122221211111122122122111212211122212221222112222111221121111111111111111111111111111", "positions_angstrom": [[9.438, 1.567, 7.436], [3.667, 6.087, 7.596], [10.252, 8.343, 5.816], [7.912, 2.169, 7.589], [0.241, 3.894, 8.718], [10.204, 9.232, 11.913], [4.756, 7.095, 14.116], [0.986, 3.529, 7.344], [6.335, 0.138, 7.351], [6.645, 5.468, 11.44], [6.005, 0.134, 11.215], [3.45, 8.221, 9.119], [4.907, 9.695, 5.459], [2.574, 1.654, 13.363], [9.073, 8.654, 8.315], [10.358, 6.201, 13.754], [10.017, 1.446, 17.362], [8.127, 4.177, 13.03], [0.3, 5.097, 11.129], [1.048, 3.705, 14.166], [0.768, 9.127, 18.633], [6.299, 6.842, 10.696], [6.656, 4.51, 18.845], [9.073, 9.224, 13.088], [9.92, 4.823, 9.773], [6.342, 1.71, 7.706], [2.511, 9.424, 8.529], [1.383, 8.343, 6.019], [10.143, 0.165, 11.172], [2.467, 2.821, 7.466], [5.47, 8.047, 7.399], [5.261, 2.635, 6.89], [9.697, 10.474, 16.767], [9.355, 0.16, 6.656], [1.267, 4.969, 6.67], [10.402, 2.577, 6.58], [9.43, 6.233, 9.056], [3.481, 10.419, 5.871], [10.253, 1.352, 8.83], [1.754, 10.253, 9.657], [5.34, 6.392, 9.492], [2.72, 5.62, 6.349], [5.464, 9.455, 12.172], [8.597, 4.039, 10.344], [5.864, 1.854, 9.232], [7.636, 6.51, 14.406], [2.711, 2.324, 11.865], [7.583, 8.795, 6.071], [6.082, 9.27, 6.536], [5.642, 1.666, 10.798], [4.936, 5.802, 15.101], [9.038, 7.686, 9.571], [2.229, 6.995, 5.586], [1.458, 1.992, 10.876], [9.071, 9.065, 6.727], [2.196, 9.582, 5.3], [3.251, 3.457, 18.855], [1.453, 8.596, 7.625], [3.56, 4.339, 5.683], [7.547, 7.655, 10.123], [3.37, 10.364, 7.511], [10.005, 8.097, 10.79], [4.518, 7.212, 8.408], [3.714, 2.834, 6.37], [8.51, 4.294, 15.566], [2.388, 6.448, 12.972], [7.556, 4.811, 14.407], [7.494, 4.09, 11.54], [6.584, 2.761, 11.524], [0.634, 0.848, 10.09], [4.097, 1.903, 11.186], [3.457, 1.497, 5.44], [0.262, 9.855, 22.673], [3.766, 2.081, 22.881], [8.081, 5.011, 18.309], [5.856, 1.183, 17.63], [6.91, 8.622, 18.758], [7.265, 0.609, 24.262], [4.877, 3.185, 20.83], [7.261, 9.855, 22.675], [0.144, 3.532, 19.081], [3.518, 5.981, 18.51], [5.479, 3.853, 17.902], [5.513, 7.016, 24.693], [5.331, 7.519, 18.291], [3.764, 0.608, 24.26], [7.289, 9.728, 20.547], [3.827, 9.963, 20.542], [0.142, 9.956, 20.568], [2.013, 8.446, 23.157], [9.014, 3.2, 23.177], [9.012, 4.574, 24.646], [2.015, 1.759, 24.697], [6.241, 8.198, 15.037], [5.514, 8.446, 23.157], [8.826, 2.268, 19.787], [9.648, 4.378, 17.222], [3.874, 4.838, 20.434], [1.883, 7.362, 19.254], [0.35, 4.871, 20.636], [1.829, 2.104, 19.563], [7.263, 5.866, 24.272], [3.763, 5.866, 24.271], [5.607, 0.642, 20.317], [9.013, 7.015, 24.692], [5.512, 9.82, 24.624], [5.58, 9.066, 16.676], [2.011, 4.574, 24.646], [5.514, 3.198, 23.178], [0.332, 2.534, 16.498], [0.154, 6.369, 19.376], [0.081, 8.732, 15.228], [0.263, 5.865, 24.27], [7.979, 0.365, 18.982], [3.761, 4.606, 22.692], [0.264, 0.609, 24.26], [2.225, 5.934, 20.754], [9.189, 3.688, 21.115], [9.153, 0.799, 21.068], [0.262, 4.607, 22.691], [5.513, 4.574, 24.646], [7.264, 4.608, 22.691], [1.932, 8.629, 20.939], [0.264, 2.084, 22.882], [9.016, 9.818, 24.625], [2.012, 7.015, 24.691], [0.144, 1.089, 18.857], [3.764, 7.329, 22.876], [0.262, 7.329, 22.874], [9.014, 8.445, 23.158], [9.043, 8.693, 20.971], [5.492, 8.726, 21.064], [2.015, 3.198, 23.177], [9.014, 1.758, 24.699], [7.263, 7.329, 22.874], [7.265, 2.084, 22.883], [1.938, 3.447, 21.038], [8.746, 2.408, 17.657], [7.183, 10.272, 17.262], [5.516, 1.758, 24.7], [2.014, 9.821, 24.626], [9.773, 6.396, 16.595], [1.879, 0.423, 16.3], [3.759, 9.854, 22.672], [9.158, 10.338, 14.729], [3.812, 8.558, 19.051], [7.686, 0.692, 15.364], [6.982, 3.075, 19.631], [2.974, 2.848, 16.149], [2.66, 8.864, 14.983], [5.932, 4.64, 14.553], [5.627, 6.514, 16.437], [5.817, 5.753, 19.594], [5.1, 2.12, 19.045], [2.635, 3.927, 12.066], [1.222, 5.006, 12.803], [1.726, 2.029, 15.045], [1.156, 8.95, 12.582], [10.476, 1.022, 14.345], [1.268, 4.862, 17.132], [9.437, 7.146, 15.041], [1.243, 9.195, 16.728], [6.158, 9.531, 13.615], [1.863, 0.637, 20.863], [3.853, 9.54, 12.393], [3.485, 5.291, 15.484], [2.764, 8.31, 13.327], [3.488, 0.979, 19.032], [2.104, 7.659, 17.136], [8.114, 8.672, 15.7], [5.595, 7.944, 11.608], [2.997, 4.572, 17.17]]}, "structure_after_r2SCAN": {"cell_angstrom": [10.5, 10.5, 30.0], "elements": "Si O O O O Si O Si O O O O O O O O Si O O O O Si Si O Si Si Si Si O O O O O O O O O Si O O O Si Si O O O Si O Si Si Si Si O O Si O O O O O O O Si Si O O Si Si O Si O O O O O O O Hf O O O O O O Hf Hf Hf Hf Hf Hf Hf O O Hf Hf Hf Hf Hf Hf Hf Hf Hf Hf O O O O O Hf O O O Hf O O Hf O O O O O O O O O O O O O Hf O O Hf O O O O O Hf O O O O O Nb O O O O O O O O Nb O Nb Nb O O O Nb Nb O O O O Nb O O O O Nb", "tags": "0000011001100101111111111000100010000001101111100111010010010100111111102211121211121211122221211111122122122111212211122212221222112222111221121111111111111111111111111111", "positions_angstrom": [[9.438, 1.567, 7.436], [3.667, 6.087, 7.596], [10.252, 8.343, 5.816], [7.912, 2.169, 7.589], [0.241, 3.894, 8.718], [10.251, 9.257, 11.923], [4.828, 7.253, 14.072], [0.986, 3.529, 7.344], [6.335, 0.138, 7.351], [6.648, 5.552, 11.468], [6.056, 0.222, 11.179], [3.45, 8.221, 9.119], [4.907, 9.695, 5.459], [2.565, 1.792, 13.367], [9.073, 8.654, 8.315], [10.458, 6.422, 13.675], [9.968, 1.71, 17.342], [8.154, 4.279, 13.024], [0.315, 5.15, 11.103], [1.101, 3.9, 14.142], [0.699, 9.414, 18.622], [6.286, 6.905, 10.696], [6.572, 4.829, 18.75], [9.155, 9.261, 13.133], [9.928, 4.835, 9.776], [6.342, 1.71, 7.706], [2.511, 9.424, 8.529], [1.383, 8.343, 6.019], [10.153, 0.188, 11.172], [2.467, 2.821, 7.466], [5.47, 8.047, 7.399], [5.261, 2.635, 6.89], [9.697, 10.736, 16.734], [9.355, 0.16, 6.656], [1.267, 4.969, 6.67], [10.402, 2.577, 6.58], [9.43, 6.233, 9.056], [3.481, 10.419, 5.871], [10.253, 1.352, 8.83], [1.758, 10.266, 9.647], [5.339, 6.404, 9.499], [2.72, 5.62, 6.349], [5.522, 9.552, 12.151], [8.594, 4.076, 10.354], [5.868, 1.907, 9.222], [7.707, 6.685, 14.34], [2.713, 2.399, 11.848], [7.583, 8.795, 6.071], [6.082, 9.27, 6.536], [5.646, 1.745, 10.792], [4.995, 5.977, 15.083], [9.043, 7.689, 9.579], [2.229, 6.995, 5.586], [1.47, 2.015, 10.862], [9.071, 9.065, 6.727], [2.196, 9.582, 5.3], [3.205, 3.714, 18.861], [1.453, 8.596, 7.625], [3.56, 4.339, 5.683], [7.546, 7.686, 10.114], [3.37, 10.364, 7.511], [9.995, 8.124, 10.8], [4.518, 7.212, 8.408], [3.714, 2.834, 6.37], [8.606, 4.496, 15.528], [2.516, 6.528, 12.884], [7.625, 4.99, 14.386], [7.494, 4.169, 11.549], [6.567, 2.852, 11.527], [0.645, 0.866, 10.093], [4.101, 1.952, 11.178], [3.457, 1.497, 5.44], [0.17, 10.236, 22.669], [3.674, 2.462, 22.877], [8.012, 5.287, 18.201], [5.72, 1.48, 17.618], [6.783, 8.957, 18.758], [7.173, 0.99, 24.258], [4.817, 3.537, 20.825], [7.169, 10.235, 22.671], [0.058, 3.832, 19.084], [3.446, 6.26, 18.523], [5.356, 4.185, 17.831], [5.421, 7.396, 24.689], [5.245, 7.825, 18.252], [3.672, 0.988, 24.257], [7.188, 10.061, 20.54], [3.724, 10.274, 20.546], [0.044, 10.303, 20.563], [1.921, 8.827, 23.154], [8.922, 3.58, 23.173], [8.92, 4.954, 24.643], [1.922, 2.14, 24.693], [6.303, 8.37, 15.043], [5.422, 8.826, 23.153], [8.733, 2.609, 19.753], [9.665, 4.676, 17.217], [3.748, 5.15, 20.47], [1.809, 7.67, 19.262], [0.249, 5.197, 20.628], [1.73, 2.419, 19.571], [7.17, 6.246, 24.268], [3.671, 6.247, 24.268], [5.52, 0.996, 20.316], [8.92, 7.395, 24.689], [5.42, 10.201, 24.62], [5.536, 9.298, 16.615], [1.919, 4.954, 24.642], [5.422, 3.578, 23.174], [0.357, 2.753, 16.494], [0.087, 6.642, 19.301], [0.084, 8.997, 15.216], [0.171, 6.246, 24.267], [7.885, 0.68, 18.96], [3.669, 4.986, 22.688], [0.172, 0.99, 24.257], [2.125, 6.299, 20.777], [9.081, 4.038, 21.085], [9.077, 1.167, 21.042], [0.17, 4.988, 22.687], [5.421, 4.954, 24.642], [7.172, 4.988, 22.687], [1.86, 8.994, 20.924], [0.172, 2.465, 22.878], [8.924, 10.199, 24.622], [1.92, 7.396, 24.687], [0.075, 1.372, 18.845], [3.671, 7.71, 22.872], [0.17, 7.709, 22.87], [8.922, 8.825, 23.154], [8.953, 9.058, 20.962], [5.399, 9.091, 21.067], [1.923, 3.578, 23.174], [8.922, 2.138, 24.695], [7.171, 7.709, 22.871], [7.173, 2.464, 22.879], [1.882, 3.828, 21.01], [8.715, 2.694, 17.614], [7.055, 10.592, 17.255], [5.424, 2.139, 24.696], [1.922, 10.201, 24.622], [9.846, 6.635, 16.489], [1.932, 0.595, 16.221], [3.666, 10.235, 22.669], [9.13, 10.541, 14.716], [3.74, 8.852, 19.054], [7.64, 0.889, 15.369], [6.878, 3.389, 19.535], [2.975, 3.057, 16.147], [2.642, 8.908, 14.946], [6.009, 4.813, 14.577], [5.644, 6.735, 16.417], [5.77, 6.069, 19.519], [4.995, 2.434, 19.057], [2.645, 4.006, 11.981], [1.297, 5.139, 12.748], [1.748, 2.232, 15.058], [1.233, 8.993, 12.515], [10.427, 1.229, 14.327], [1.313, 5.066, 17.134], [9.505, 7.379, 14.921], [1.204, 9.441, 16.735], [6.333, 9.607, 13.534], [1.747, 1.01, 20.896], [3.942, 9.712, 12.478], [3.54, 5.465, 15.454], [2.849, 8.396, 13.299], [3.384, 1.269, 19.065], [2.07, 7.916, 17.16], [8.137, 8.858, 15.691], [5.554, 8.047, 11.542], [3.055, 4.827, 17.174]]}, "run_times": ["melt and quench of 2 cells with the learned potential PET-MAD, 64 runs (172 atoms): 2,460 to 5,323 s each on 4 vCPUs (AMD EPYC, Intel Xeon).", "r²SCAN relaxation, 128 runs (172 atoms): 103 to 619 s each on 16 vCPUs (AMD EPYC, Intel Xeon).", "HSE06 single point, 4 runs (172 atoms): 422 to 573 s each on 16 vCPUs (AMD EPYC)."]}